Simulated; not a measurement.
{"formula": "C6H6KLiO7", "space_group": "P-1", "property": "effective masses", "method": {"name": "r²SCAN+rVV10 without spin–orbit coupling or phonons, as the bare bands' conductivity masses, averaged over each edge's carriers at 300 K", "program": "The DFT code and BoltzTraP2 26.3.1"}, "notes": ["A carrier's mass is the harmonic mean over directions.", "The distance to the next band is the least at one k-point, among the states within 0.1 eV of the edge.", "Coordinates of k are in the reciprocal axes of the conventional cell.", "The remaining notes are on the crystal's structure and ground state.", "The gap in r²SCAN+rVV10 is typically 20 to 30% too narrow, by our tests."], "caution": "Some of these results are doubtful; see the notes after them.", "values": {"electron_mass_mₑ": 4.3, "electron_masses_by_direction_mₑ": {"at 9° from b": 2.3, "at 4° from a": 4.8, "at 5° from the normal to the ab plane": 21}, "electron_mass_within_layers_mₑ": 3.1, "electron_density_of_states_mass_mₑ": 4.9, "effective_density_of_conduction_states_at_300_K_per_cm3": 2.7e+20, "conduction_bottom_at": "zone-boundary point k = (−0.5, 0.5, 0.5)", "distance_to_the_next_conduction_band_eV": 0.0, "hole_mass_mₑ": 15, "hole_masses_by_direction_mₑ": {"at 10° from c": 7.1, "at 20° from a": 27, "at 21° from the normal to the ac plane": 46}, "hole_mass_within_layers_mₑ": 30, "hole_density_of_states_mass_mₑ": 17, "effective_density_of_valence_states_at_300_K_per_cm3": 1.8e+21, "valence_top_at": "near k = (0.36, 0.4, 0.11)", "distance_to_the_next_valence_band_eV": 0.0}, "structure": {"cell": {"a": 6.185, "b": 6.2, "c": 10.762, "alpha": 93.02, "beta": 103.65, "gamma": 98.66}, "sites": [["K", "2i", 0.2119, 0.295, 0.512], ["Li", "2i", 0.2675, 0.7979, 0.3712], ["H", "2i", 0.1387, 0.4776, 0.8074], ["H", "2i", 0.1667, 0.6949, 0.1306], ["H", "2i", 0.1806, 0.8361, 0.9277], ["H", "2i", 0.3324, 0.1531, 0.1303], ["H", "2i", 0.3902, 0.0366, 0.9007], ["H", "2i", 0.5135, 0.6645, 0.9487], ["C", "2i", 0.0686, 0.0526, 0.7903], ["C", "2i", 0.242, 0.9171, 0.8516], ["C", "2i", 0.3173, 0.7473, 0.7693], ["C", "2i", 0.3606, 0.4821, 0.1952], ["C", "2i", 0.359, 0.8417, 0.6462], ["C", "2i", 0.4613, 0.3006, 0.1457], ["O", "2i", 0.0174, 0.9672, 0.3282], ["O", "2i", 0.0259, 0.1897, 0.8695], ["O", "2i", 0.155, 0.5523, 0.7321], ["O", "2i", 0.264, 0.7349, 0.5399], ["O", "2i", 0.27, 0.5951, 0.1031], ["O", "2i", 0.355, 0.5166, 0.3079], ["O", "2i", 0.488, 0.0225, 0.6625]], "relaxed_in": "r²SCAN+rVV10", "starting_structure": "one from the Crystallography Open Database, whose cell is measured, but whose atoms' places may be assumed or poorly refined"}, "ground_state": {"method": "r²SCAN+rVV10", "program": "dft", "energy_above_hull_meV_per_atom": 120, "magnetic_order": "none"}, "notes_on_the_results": {"notes": ["HSE06 puts the valence top near k = (−0.5, 0.25, 0.06), so the holes' masses may differ from these."], "on_the_method": {"known_error": "We have no test on bands as narrow as its electrons' and holes', whose masses depend strongly on the functional, and whose real carriers often hop as small polarons."}}, "run_times": {"this_property": ["r²SCAN+rVV10 single point with band energies, 6 runs (42 atoms, 24 k-points): from 6 s (bands at 1 k-point) to 41 s (bands at 320 k-points) on 16 vCPUs (AMD EPYC), summing to 2.7 min.", "BoltzTraP2, band interpolation and Boltzmann transport (42 atoms, 10 bands, 539 irreducible k-points): 6 s on 4 vCPUs (Intel Xeon).", "Together these used 44 vCPU-minutes."]}}